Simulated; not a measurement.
{"formula": "CdInPSe", "space_group": "R3m", "property": "infrared spectrum", "method": {"name": "r²SCAN+rVV10, from the harmonic vibrations at Γ and the Born charges, with the response to a field in r²SCAN", "program": "dft", "known_error": "In our tests of r²SCAN on 200 measured infrared and Raman lines of 41 crystals, half of the frequencies were within 1.6% and nine in ten within 7%, soft ones worst, but no intensity was compared with a measurement."}, "notes": ["By symmetry, the optical modes are 3A1 + 3E, seen in both Raman and infrared spectra.", "Only a few kinds of bond are examined in naming a mode's motion, so it may also stretch others.", "The lines are at their harmonic, transverse frequencies. Stability away from Γ wasn't calculated. Intensities are areas, averaged over directions and for a mole of the formula as it's written. A relative one has the largest as 100. Brackets give the direction of the field that is absorbed. Only the main shares of the kinetic energy are given."], "caution": "The crystal's structure or ground state is in some doubt; see the notes after the results.", "values": {"infrared_active_lines": 6, "strongest_line_cm-1": 307, "its_intensity_km_per_mol": 550, "total_intensity_km_per_mol": 1089, "highest_polar_longitudinal_frequency_cm-1": 333, "lines": [{"frequency_cm-1": 41, "symmetry": "E (⊥ c)", "relative_intensity": 0, "raman_active": true, "kinetic_energy": "In 46%, Cd 30%"}, {"frequency_cm-1": 145, "symmetry": "A1 (∥ c)", "relative_intensity": 1, "raman_active": true, "kinetic_energy": "Cd 58%, In 31%"}, {"frequency_cm-1": 166, "symmetry": "E (⊥ c)", "relative_intensity": 37, "raman_active": true, "kinetic_energy": "Se 63%, Cd 37%"}, {"frequency_cm-1": 192, "symmetry": "A1 (∥ c)", "relative_intensity": 36, "raman_active": true, "kinetic_energy": "Se 65%, In 34%"}, {"frequency_cm-1": 298, "symmetry": "A1 (∥ c)", "relative_intensity": 24, "raman_active": true, "kinetic_energy": "P 90%", "motion": "stretches Cd–P"}, {"frequency_cm-1": 307, "symmetry": "E (⊥ c)", "relative_intensity": 100, "raman_active": true, "kinetic_energy": "P 80%, In 20%", "motion": "stretches In–P"}]}, "structure": {"cell": {"a": 4.211, "c": 20.953}, "sites": [["Cd", "3a", 0, 0, 0], ["In", "3a", 0, 0, 0.4903], ["P", "3a", 0, 0, 0.1207], ["Se", "3a", 0, 0, 0.6165]], "relaxed_in": "r²SCAN+rVV10", "starting_structure": "a calculated one, made by putting other elements into a structure from the Materials Project or the Crystallography Open Database and relaxing it with the learned potential PET-OMat"}, "ground_state": {"method": "r²SCAN+rVV10", "program": "dft", "energy_above_hull_meV_per_atom": 18, "magnetic_order": "none"}, "notes_on_the_results": {"notes": ["The Born charges, as means over directions and each element's atoms, are 2.13 for Cd, 2.69 for In, −2.43 for P and −2.40 for Se.", "The remaining notes are on the crystal's structure and ground state.", "At its size, the gap in r²SCAN+rVV10 is typically 20 to 40% too narrow, by our tests, and can be under half the real one."]}, "run_times": {"this_property": ["r²SCAN+rVV10 finite-difference Γ-point phonons with their ground state (4 atoms, 242 k-points): 19 s on 16 vCPUs (AMD EPYC).", "r²SCAN DFPT permittivity and Born charges with their ground state (4 atoms, 242 k-points, 1,323-point k-mesh for the density and further k-points of its own for the field's response): 1.7 min on 4 vCPUs (AMD EPYC).", "Together these used 12 vCPU-minutes."]}}